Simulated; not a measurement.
{"formula": "Cd4SeS3", "space_group": "R3m", "property": "point defect", "of": {"defect": "Li on Cd's site", "site": ["Cd", "3a", 0, 0, 0.7481]}, "method": {"name": "DD-RSH-CAM supercell at one k-point, with the atoms held where r²SCAN+rVV10 left them after a search in PBEsol, and corrected for its size", "program": "VASP 6.6.1, with our DFT code for the band gap and the permittivities, and pydefect 0.10.1 for the correction", "known_error": "Four deep acceptors' levels were 0.4 to 1.2 eV deeper than measured."}, "notes": ["This Li has no valence electron left to give once the defect's charge is −1, so at +1 the further holes are on the host's atoms, some of which may have formed a new bond. Only the nearest neighbours are listed, so longer bonds may be left out.", "The remaining notes are on the crystal's structure and ground state.", "The gap in r²SCAN+rVV10 is typically 20 to 30% too narrow, by our tests."], "caution": "Some of these results are doubtful; see the notes after them.", "structure": {"cell": {"a": 4.179, "c": 40.993}, "sites": [["Cd", "3a", 0, 0, 0], ["Cd", "3a", 0, 0, 0.2447], ["Cd", "3a", 0, 0, 0.4964], ["Cd", "3a", 0, 0, 0.7481], ["Se", "3a", 0, 0, 0.3091], ["S", "3a", 0, 0, 0.0617], ["S", "3a", 0, 0, 0.5582], ["S", "3a", 0, 0, 0.8099]], "relaxed_in": "r²SCAN+rVV10", "starting_structure": "a calculated one from the Alexandria database"}, "values": {"host_band_gap_eV": 2.22, "stable_charges": [1, -1], "further_charges_may_be_stable": true, "transition_levels": [{"charges": "+1/-1", "above_valence_band_eV": 0.5, "below_conduction_band_eV": 1.72}]}, "ground_state": {"method": "r²SCAN+rVV10", "program": "our DFT code", "energy_above_hull_meV_per_atom": 7, "magnetic_order": "none"}, "notes_on_the_results": {"notes": ["Charges from +1 to −1 were calculated, in a supercell of 56 atoms whose images lie 11.1 Å apart. There, at one mean-value k-point, away from Γ, VASP relaxed ten defect structures with PBEsol, and then, with r²SCAN+rVV10, the best at each charge that the defect held. A relaxation stops, often at its first step in the second functional, once it is predicted to gain under 4 meV more in the first or 8 meV in the second, and that gain is counted. One that runs out of steps may have up to 50 meV left. The size correction (after Kumagai and Oba) uses a static permittivity of 9.2. Of three sites it is on the one that is lowest at a charge of −1, by 0.02 and 0.07 eV in PBEsol. Its other charges were started only there, and on another site its levels may differ. Of the four sites that Cd has, only three were calculated.", "VASP then ran DD-RSH-CAM on three of the defect's structures and on the perfect cell, with the atoms held. Those are the states that were stable in r²SCAN or might become so, and the hybrid hasn't tested any other charge. The valence-band top is the perfect cell's highest level, moved by r²SCAN's step from its k-point to the true top, and the gap of 2.2 eV is DD-RSH-CAM's by our DFT code. DD-RSH-CAM's share of exact exchange falls from 100% at short range to 17% at long range, which is the inverse of the crystal's electronic permittivity, and is half way between at 0.4 Å.", "As the Fermi level rises through the gap, the defect's charge goes from +1 to −1. (+1/−1) lies 0.50 eV above the valence-band top and 1.72 eV below the conduction-band bottom. It takes more than one electron at once (negative U), and there the charge 0 lies 0.37 eV higher by a hydrogen-like estimate.", "Counting from the valence-band top, the study from r²SCAN+rVV10's energies, in HSE06's gap of 1.7 eV, has (0/−1) shallow, about 0.13 eV from the valence-band top by a hydrogen-like model.", "At a charge of −1, it has 4 S at 2.45 to 2.48 Å, where Cd had 4 S at 2.54 Å. At a charge of +1, it has 4 S at 2.34 to 2.45 Å, where Cd had 4 S at 2.54 Å, and lies 0.4 Å off the site, and 2 S atoms have moved 1.0 to 1.1 Å off their sites.", "In DD-RSH-CAM some of the charge is in a band at a charge of 0, so that state is left out.", "A charge of 0 came out stable in r²SCAN, and here its energy is only an estimate, so the level that skips it may be false.", "The remaining notes are on the crystal's structure and ground state.", "Another structure of this formula, one from Alexandria in space group Pmn2_1, lies 5 meV per atom below the crystal."]}, "run_times": {"this_property": ["Our DFT code, r²SCAN DFPT permittivity and Born charges with their ground state (8 atoms, 128 k-points, 432-point k-mesh for the density and further k-points of its own for the field's response): 58 s on 16 vCPUs (AMD EPYC).", "Our DFT code, RPA@r²SCAN dielectric matrix at one q-point with its ground state (8 atoms, 4 k-points, 862 empty bands, 150 eV screening cutoff): 16 s on 16 vCPUs (AMD EPYC).", "Our DFT code, DD-RSH-CAM single point (8 atoms, 100 k-points): 56 s on 16 vCPUs (AMD EPYC).", "Our DFT code, r²SCAN single point, 2 runs (8 atoms): 6 s (64 k-points) and 13 s (196 k-points) on 4 vCPUs (AMD EPYC).", "Our DFT code, r²SCAN single point with band energies, 3 runs (8 atoms): from 8 s (64 k-points, bands at 7 k-points) to 15 s (64 k-points, bands at 41 k-points) on 4 vCPUs (AMD EPYC), summing to 33 s.", "Our DFT code, HSE06 single point (8 atoms, 100 k-points): 40 s on 16 vCPUs (AMD EPYC).", "Our DFT code, r²SCAN DFPT Γ-point phonons, permittivity and Born charges with their ground state (8 atoms, 128 k-points, 432-point k-mesh for the density and further k-points of its own for the field's response): 83 s on 16 vCPUs (AMD EPYC).", "pydefect, finite-size charge corrections, 14 runs: 2 to 3 s each on 4 vCPUs, summing to 30 s.", "Its runs, timed or not, include those on the perfect crystal, and the semilocal search for the defect's structures."]}}